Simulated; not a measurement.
{"formula": "Ca2(Se2O5)(SeO3)", "space_group": "P-1", "property": "Seebeck coefficient against doping and temperature", "of": {"carriers": "electrons"}, "method": {"name": "Boltzmann equation at a constant relaxation time, on HSE06's bands with spin–orbit coupling, as our own script fitted them to its levels and r²SCAN's", "program": "The DFT code and BoltzTraP2 26.3.1", "known_error": "In our only tests with gaps over 1 eV in r²SCAN, on three oxides and TiCoSb, whose gaps reach 2.2 eV, it fell short of all 14 measured coefficients, typically by a third. Our checks add no k-points between the lines that a note describes, so a value can occasionally be off by several times what they show, above all where many bands cross near an edge, as in a supercell."}, "notes": ["Each mass is that of one parabolic band with as many electrons and the same conductivity or Seebeck coefficient.", "While one sign of carrier conducts, the coefficient depends on how the relaxation time changes with energy, and not on its length. The second set of values has scattering in proportion to the density of states, which in doped crystals missed measurements by more, nearly always falling short, and sometimes had the wrong sign.", "The highest power factor is sought among the dopings of 10¹⁷ to 10²¹ per cm³ that give the coefficient the carriers' own sign, and leave the Fermi level within 0.5 eV of the gap.", "Doping only moves the Fermi level in the static crystal's bands, which is crude at 10²¹ per cm³. Phonon drag and polarons are left out, and whether the crystal can be so doped or so heated isn't calculated.", "The remaining notes are on the crystal's structure and ground state.", "The gap in r²SCAN is typically 20 to 30% too narrow, by our tests."], "caution": "Some of these results are doubtful; see the notes after them.", "structure": {"cell": {"a": 5.521, "b": 8.255, "c": 8.725, "alpha": 92.8, "beta": 95.91, "gamma": 97.33}, "sites": [["Ca", "2i", 0.2079, 0.3392, 0.0381], ["Ca", "2i", 0.258, 0.5442, 0.6525], ["Se", "2i", 0.225, 0.1774, 0.4207], ["Se", "2i", 0.2734, 0.9435, 0.8177], ["Se", "2i", 0.3242, 0.6899, 0.2396], ["O", "2i", 0.0054, 0.0222, 0.3112], ["O", "2i", 0.0484, 0.3147, 0.4782], ["O", "2i", 0.0484, 0.5733, 0.1788], ["O", "2i", 0.1819, 0.7547, 0.8702], ["O", "2i", 0.2486, 0.0731, 0.9628], ["O", "2i", 0.3674, 0.2668, 0.2798], ["O", "2i", 0.4114, 0.6267, 0.4159], ["O", "2i", 0.4903, 0.4178, 0.86]], "relaxed_in": "r²SCAN", "starting_structure": "a calculated one from the Materials Project"}, "values": {"net_doping_per_cm3": [1e+18, 1e+19, 1e+20, 1e+21], "seebeck_coefficient_microvolt_per_K": {"300 K": [-655, -457, -260, -81], "600 K": [-712, -514, -315, -115], "900 K": [-731, -533, -334, -127]}, "seebeck_coefficient_with_scattering_by_density_of_states_microvolt_per_K": {"300 K": [-633, -435, -238, -60], "600 K": [-694, -496, -298, -105], "900 K": [-721, -523, -324, -123]}, "seebeck_coefficient_by_axis_microvolt_per_K": {"best conducting": {"300 K": [-659, -461, -264, -86], "600 K": [-718, -519, -321, -120], "900 K": [-736, -537, -338, -131]}, "second": {"300 K": [-631, -432, -234, -37], "600 K": [-673, -475, -275, -65], "900 K": [-692, -494, -294, -82]}, "third": {"300 K": [-641, -443, -245, -58], "600 K": [-688, -490, -291, -84], "900 K": [-708, -509, -310, -101]}}, "conductivity_over_relaxation_time_1e18_per_ohm_m_s": {"300 K": [0.013, 0.13, 1.3, 11], "600 K": [0.011, 0.11, 1.1, 9.2], "900 K": [0.0089, 0.089, 0.88, 7.6]}, "conductivity_over_relaxation_time_by_axis_1e18_per_ohm_m_s": {"best conducting": {"300 K": [0.032, 0.32, 3.2, 29], "600 K": [0.028, 0.28, 2.8, 25], "900 K": [0.024, 0.24, 2.3, 21]}, "second": {"300 K": [0.0048, 0.048, 0.46, 2.9], "600 K": [0.0031, 0.031, 0.3, 2.0], "900 K": [0.0021, 0.021, 0.21, 1.5]}, "third": {"300 K": [0.0016, 0.016, 0.16, 1.2], "600 K": [0.0012, 0.012, 0.11, 0.85], "900 K": [0.00086, 0.0085, 0.083, 0.64]}}, "fermi_level_above_the_conduction_band_bottom_eV": {"300 K": [-0.14, -0.08, -0.02, 0.08], "600 K": [-0.33, -0.21, -0.09, 0.07], "900 K": [-0.53, -0.35, -0.17, 0.04]}, "conductivity_mass_in_electron_masses": {"300 K": [2.2, 2.2, 2.2, 2.6], "600 K": [2.6, 2.6, 2.7, 3.1], "900 K": [3.2, 3.2, 3.2, 3.7]}, "seebeck_mass_in_electron_masses": {"300 K": [3.5, 3.5, 3.4, 2.8], "600 K": [2.7, 2.7, 2.7, 2.1], "900 K": [2.1, 2.1, 2.1, 1.6]}, "highest_power_factor_over_relaxation_time_1e10_W_per_m_K2_s": {"300 K": 10, "600 K": 16, "900 K": 15}, "doping_at_that_power_factor_per_cm3": {"300 K": 3e+20, "600 K": 4e+20, "900 K": 5e+20}, "seebeck_coefficient_at_that_power_factor_microvolt_per_K": {"300 K": -168, "600 K": -186, "900 K": -195}, "gap_of_these_bands_eV": 4.92}, "ground_state": {"method": "r²SCAN", "program": "dft", "energy_above_hull_meV_per_atom": 0, "magnetic_order": "none"}, "notes_on_the_results": {"notes": ["The bands are r²SCAN's, corrected by a fit to HSE06's own levels at 37 k-points. Near the edges the fit misses a point that is left out of it by about 5 meV, on average.", "The bands have a gap of 4.92 eV, against a gap of 3.95 eV in r²SCAN with spin–orbit coupling.", "Within 0.3 eV of their bottom, the conduction bands have minima at Γ (one valley).", "The sums count the calculated bands' states within 1.2 eV of the band edges, with BoltzTraP2's limit on the Fermi function's argument (fd._FD_XMAX) set to 60. For the second set, our script finds the mean squared velocity at each energy in bins of 0.005 meV, on up to eight randomly shifted k-meshes.", "BoltzTraP2 interpolated the bands from 859 k-points that symmetry leaves distinct, and misses further points near the edges by about 1 meV. The crystal's lattice planes lie up to 8.7 Å apart, so each k-point near a band edge was put on a line of 16 across the zone, at right angles to those planes. As a check, the sums were repeated with lines of half as many, and with a Fourier series that is smoother from one line to the next, each time with other random shifts. That changes the given tables of Seebeck coefficients and conductivities by 1% or less, with a coefficient's size taken as at least 86 μV/K and at most 500.", "The values without an axis are for grains of all orientations side by side. In so low a symmetry the axes are the conductivity's principal ones, which are found anew at each doping and temperature. It can conduct under 5% as well along the third as it does at best, so the coefficient there is of little use."]}, "run_times": {"this_property": ["r²SCAN+SOC single point with band energies, 7 runs (26 atoms, 24 k-points): from 25 s (bands at 7 k-points) to 72 s (bands at 58 k-points) on 16 vCPUs (AMD EPYC), summing to 7.1 min.", "Gaussian-process model of a hybrid's correction to the bands, 3 runs: 1 to 3 s each on 4 vCPUs (AMD EPYC), summing to 6 s.", "HSE06+SOC single point with band energies, 5 runs (26 atoms, 12 k-points, bands at 6 k-points, light settings): 77 to 97 s each on 32 vCPUs (AMD EPYC), summing to 7.0 min.", "r²SCAN+SOC single point with band energies, 9 runs (26 atoms, 24 k-points): from 69 s (bands at 63 k-points) to 3.0 min (bands at 64 k-points) on 16 vCPUs (Intel Xeon), summing to 18 min.", "BoltzTraP2, band interpolation and Boltzmann transport, 3 runs (26 atoms, 14 bands): from 20 s (431 irreducible k-points) to 31 s (859 irreducible k-points) on 4 vCPUs (AMD EPYC), summing to 77 s.", "BoltzTraP2, band interpolation and search for valleys (26 atoms, 14 bands, 290 irreducible k-points): 2 s on 4 vCPUs (AMD EPYC).", "Together these used 10 vCPU-hours."]}}